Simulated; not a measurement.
{"formula": "C6H2O2F4", "space_group": "P2_1/c", "property": "effective masses", "method": {"name": "r²SCAN+rVV10 without spin–orbit coupling or phonons, as the bare bands' conductivity masses, averaged over each edge's carriers at 300 K", "program": "The DFT code and BoltzTraP2 26.3.1"}, "notes": ["A carrier's mass is the harmonic mean over directions.", "The distance to the next band is the least at one k-point, among the states within 0.1 eV of the edge.", "Values are capped at 50 mₑ. A heavier mass is only rough, and the interpolation's noise can make it far too light.", "Coordinates of k are in the reciprocal axes of the conventional cell.", "The remaining notes are on the crystal's structure and ground state.", "In a crystal of molecules, the gap in r²SCAN+rVV10 was typically 35 to 45% narrower than by G₀W₀ in our tests."], "caution": "Some of these results are doubtful; see the notes after them.", "values": {"electron_mass_mₑ": 0.61, "electron_masses_by_direction_mₑ": {"at 22° from the normal to the bc plane": 0.55, "along b": 0.61, "at 6° from [10−1]": 0.7}, "electron_density_of_states_mass_mₑ": 0.61, "effective_density_of_conduction_states_at_300_K_per_cm3": 1.2e+19, "conduction_bottom_at": "Γ", "distance_to_the_next_conduction_band_eV": 1.27, "hole_mass_mₑ": 8.8, "hole_masses_by_direction_mₑ": {"along b": 4.1, "at 24° from the normal to the bc plane": 11, "at 3° from [10−1]": "over 50"}, "hole_density_of_states_mass_mₑ": 20, "effective_density_of_valence_states_at_300_K_per_cm3": 2.3e+21, "valence_top_at": "near k = (0, 0.4, 0)", "distance_to_the_next_valence_band_eV": 0.0}, "structure": {"cell": {"a": 6.48, "b": 4.697, "c": 9.803, "beta": 108.09}, "sites": [["C", "4e", 0.0655, 0.1992, 0.1062], ["C", "4e", 0.1479, 0.695, 0.4814], ["C", "4e", 0.2182, 0.005, 0.0904], ["H", "4e", 0.4658, 0.1795, 0.2306], ["O", "4e", 0.4269, 0, 0.1768], ["F", "4e", 0.1275, 0.1076, 0.7117], ["F", "4e", 0.2887, 0.6141, 0.9607]], "relaxed_in": "r²SCAN+rVV10", "starting_structure": "a measured one from the Crystallography Open Database"}, "ground_state": {"method": "r²SCAN+rVV10", "program": "dft", "energy_above_hull_meV_per_atom": 317, "magnetic_order": "none"}, "notes_on_the_results": {"notes": ["Holes, whose edge lies at a point near k = (0, 0.4, 0): 4.12 mₑ along b, 11.0 at 24° from the normal to the bc plane and 190 at 3° from [10−1], with a harmonic mean of 8.84. Their density-of-states mass, with all bands and valleys, is 20.3 mₑ. At the edge's own wavevector, the next band lies 0.07 eV lower. Among the states within 0.1 eV of the edge, that vertical distance falls to zero.", "A check of the slopes at some points suggests that the interpolation makes the holes about 11% too heavy.", "The remaining notes are on the crystal's structure and ground state.", "Its volume ends 8% smaller than in the measured structure from which it began. The calculation leaves out thermal and zero-point expansion."], "on_the_method": {"known_error": "We have no test on crystals of molecules or on bands as narrow as its holes', whose masses depend strongly on the functional, and whose real carriers often hop as small polarons."}}, "run_times": {"this_property": ["r²SCAN+rVV10 single point with band energies, 5 runs (28 atoms, 36 k-points): from 7 s (bands at 63 k-points) to 21 s (bands at 320 k-points) on 16 vCPUs (AMD EPYC), summing to 68 s.", "BoltzTraP2, band interpolation and Boltzmann transport (28 atoms, 3 bands, 582 irreducible k-points): 5 s on 4 vCPUs (AMD EPYC).", "Together these used 18 vCPU-minutes."]}}